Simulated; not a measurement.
{"formula": "Ca2Ir4InSn3", "space_group": "P-4m2", "property": "Mössbauer parameters", "of": {"nucleus": "119Sn"}, "method": {"name": "r²SCAN", "program": "dft", "known_error": "In our tests its isomer shifts missed 27 measured ones by 0.12 mm/s on average, and its splittings were typically a quarter off, and too large for tin(II)."}, "notes": ["The parameters are for atoms at rest. Velocities are for the γ ray of 23.87 keV. The splitting has the sign of eQVzz, for the excited level's tabulated quadrupole moment Q of −132 mb (Stone, IAEA, INDC(NDS)-0833, 2021). A site's number counts its element's sites in the structure's order.", "The isomer shift is against CaSnO₃ or SnO₂, from the density at the nucleus by a straight line that is fitted to the measured shifts of 27 sites. How well it ranks similar crystals hasn't been tested.", "Spin–orbit coupling is left out, which can move the gradients at and beside Ir, In and Sn. In our tests it moved some heavy elements' by next to nothing, and Bi's in Bi₂Se₃ by over half."], "structure": {"cell": {"a": 4.385, "c": 11.12}, "sites": [["Ca", "2g", 0, 0.5, 0.2413], ["Ir", "1a", 0, 0, 0], ["Ir", "1b", 0.5, 0.5, 0], ["Ir", "2g", 0, 0.5, 0.6378], ["In", "1c", 0.5, 0.5, 0.5], ["Sn", "1d", 0, 0, 0.5], ["Sn", "2g", 0, 0.5, 0.8708]], "relaxed_in": "r²SCAN", "starting_structure": "a calculated one from the Alexandria database"}, "values": {"sites": {"Sn1": {"isomer_shift_mm_per_s": 1.59, "quadrupole_splitting_mm_per_s": 0.49, "Vzz_1e21_V_per_m2": -5.96, "asymmetry": 0, "Vzz_axis": "along c"}, "Sn2": {"isomer_shift_mm_per_s": 1.49, "quadrupole_splitting_mm_per_s": 0.71, "Vzz_1e21_V_per_m2": -8.55, "asymmetry": 0.02, "Vzz_axis": "along c (towards a neighbouring Ir)"}}, "mean_isomer_shift_mm_per_s": 1.52}, "ground_state": {"method": "r²SCAN", "program": "dft", "energy_above_hull_meV_per_atom": 36, "magnetic_order": "none"}, "notes_on_the_results": {"notes": ["By Löwdin's projections, Sn1's valence shell holds 1.30 s and 2.65 p electrons, of which the p orbital along the axis of Vzz holds 0.98 electrons, and the two across it 0.83 each on average; Sn2's valence shell holds 1.37 s and 2.91 p electrons, of which the p orbital along the axis of Vzz holds 0.99 electrons, and the two across it 0.96 each on average. These counts move charge from anions to cations, so they compare only between sites with like neighbours, and to about 0.03 electron. In our tests an imbalance of under 0.2 electron followed the gradient poorly. In a few test crystals an s electron was worth about +3.6 mm/s of shift, and a p electron −0.4."]}, "run_times": {"this_property": ["r²SCAN single point with electric field gradients (10 atoms, 1,960 k-points): 27 s on 16 vCPUs (AMD EPYC).", "r²SCAN single point with electric field gradients (10 atoms, 800 k-points): 52 s on 4 vCPUs (AMD EPYC).", "r²SCAN single point (10 atoms, 384 k-points): 43 s on 4 vCPUs (AMD EPYC).", "Together these used 14 vCPU-minutes."]}}